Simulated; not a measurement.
{"formula": "Fe2Al9", "space_group": "P2_1/c", "property": "vacancy", "of": {"defect": "Fe vacancy", "charge": 0}, "method": {"name": "r²SCAN supercell, relaxed in a fixed cell", "program": "dft", "known_error": "In 25 pure metals the vacancy's energy was 0.3 eV from the measured one on average and up to 1.1 eV off; no alloy or metallic compound was checked, and of magnetic compounds only two oxides, whose O vacancies were 0.3 and 0.9 eV too high."}, "notes": ["The remaining notes are on the crystal's structure and ground state.", "r²SCAN puts the magnetic metals Cr, Fe and Co too low in energy beside many of their compounds, so one that has been made can seem unstable, most of all where that element is among its competing phases."], "caution": "The crystal's structure or ground state is in some doubt; see the notes after the results.", "structure": {"cell": {"a": 6.089, "b": 6.326, "c": 8.601, "beta": 95.09}, "sites": [["Fe", "4e", 0.263, 0.1173, 0.834], ["Al", "2a", 0, 0, 0], ["Al", "4e", 0.0755, 0.6928, 0.2247], ["Al", "4e", 0.2213, 0.1195, 0.5454], ["Al", "4e", 0.3906, 0.6875, 0.4942], ["Al", "4e", 0.4179, 0.0472, 0.2703]], "relaxed_in": "r²SCAN", "starting_structure": "a calculated one from the Materials Project"}, "values": {"formation_energy_with_its_atom_put_in_its_element_eV": null, "element_as": null, "change_of_net_moment_muB": null}, "ground_state": {"method": "r²SCAN", "program": "dft", "energy_above_hull_meV_per_atom": 35, "magnetic_order": "ferromagnetic", "kind_of_order_is_decided_in_this_method": false}, "notes_on_the_results": {"notes": ["Its energy isn't settled. It changes the moments of atoms over 5.0 Å away by up to 0.5 μB, so the supercell has left the crystal's magnetic state. In a supercell of 88 atoms that repeats every 11.9 Å, the calculation gave 1.47 eV for the vacancy, against ferromagnetic bcc Fe (space group Im-3m). The cell's net moment changed by −2.53 μB. A lone vacancy's energy in this crystal may be very different, so nothing here counts as a value. A learned potential (PET-OMat) gave DFT its first guess.", "The remaining notes are on the crystal's structure and ground state.", "The magnetic order is undecided, since the lowest states are too close to rank with confidence. DFT often gives a metal weak moments that the real one lacks, so this one's may not be real."]}, "run_times": {"this_property": ["The learned potential PET-OMat, relaxations of a supercell with a vacancy (87 atoms, 1 defect position): 38 s on 16 vCPUs (AMD EPYC).", "r²SCAN relaxation in a fixed cell, 2 runs (16 k-points, spin-polarised, 5 steps): 2.5 min (88 atoms) and 3.4 min (87 atoms) on 16 vCPUs (AMD EPYC).", "r²SCAN single point, 3 runs (spin-polarised): from 13 s (22 atoms, 64 k-points) to 2.0 min (87 atoms, 16 k-points) on 16 vCPUs (AMD EPYC), summing to 3.0 min.", "r²SCAN single point (87 atoms, 5×5×5 k-mesh, spin-polarised): 8.8 min on 32 vCPUs (AMD EPYC).", "Together these used 7.2 vCPU-hours.", "Its runs, timed or not, include those on the perfect crystal, but not any shared ones behind its element's energy."]}}